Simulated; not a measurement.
{"formula": "Mn2Co2Ir2GaAl", "space_group": "P-4m2", "property": "a calculation that gave no result", "of": {"calculation": "magnetocrystalline anisotropy", "settings": {"functional": "r2SCAN", "self-consistent": false}}, "method": {"name": "magnetocrystalline anisotropy, for the crystal as relaxed in r²SCAN", "program": "dft"}, "notes": ["The remaining notes are on the crystal's structure and ground state.", "r²SCAN puts the magnetic metals Cr, Fe and Co too low in energy beside many of their compounds, so one that has been made can seem unstable, most of all where that element is among its competing phases.", "r²SCAN can give a metal moments that are too large, or that the real one lacks, and can choose the wrong order."], "caution": "The crystal's structure or ground state is in some doubt; see the notes after the results.", "structure": {"cell": {"a": 4.194, "c": 5.942}, "sites": [["Mn", "1a", 0, 0, 0], ["Mn", "1c", 0.5, 0.5, 0.5], ["Co", "2g", 0, 0.5, 0.2504], ["Ir", "2g", 0, 0.5, 0.7473], ["Ga", "1b", 0.5, 0.5, 0], ["Al", "1d", 0, 0, 0.5]], "relaxed_in": "r²SCAN", "starting_structure": "a calculated one from the Open Quantum Materials Database"}, "ground_state": {"method": "r²SCAN", "program": "dft", "energy_above_hull_meV_per_atom": 11, "magnetic_order": "antiferromagnetic"}, "notes_on_the_results": {"notes": ["The anisotropy is not settled, since the spins' response to spin–orbit coupling comes out unstable. An unstable response may be the method's fault, or the calculated collinear order may be no minimum.", "The remaining notes are on the crystal's structure and ground state.", "In its magnetic order, a distortion strains the crystal by up to 0.4% and shifts atoms by up to 0.03 Å, which is averaged out in the structure that is given."]}, "run_times": {"this_calculation": ["r²SCAN single point with force-theorem magnetic anisotropy, stopped by an error, 3 runs (16 atoms, 225 k-points, spin-polarised): 2.5 to 3.2 min each on 16 vCPUs (AMD EPYC), summing to 8.5 min."]}}